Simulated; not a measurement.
{"molecule": "ZrOF", "what": "The cross section and rate for the ionisation of fluorooxozirconium by electrons, with its polarisability, in the gas", "formula": "FOZr", "about": "Each species is calculated as one molecule in vacuum, in its lowest form found. Molecules are chosen to fill series, and some have never been made.", "series": ["The ions of MOF, in the gas", "The ions of Zr(O)X, in the gas", "The ions of ZrOFₙ, in the gas"], "method": {"structure": "The lowest form found of the neutral, a doublet, from starts that the learned potential OrbMol-v2 proposed. It was relaxed in ωB97X-D3(BJ), in PySCF.", "cross_section": "The binary-encounter-Bethe (BEB) model of Kim and Rudd (Phys. Rev. A 50, 3954), a formula with no fitted constant, on the binding and kinetic energies of Hartree–Fock orbitals from PySCF 2.15.1. Those are in def2-TZVP. The level with the largest share (97%) of the orbital that ωB97X-D3(BJ)'s ion lacks is moved to ωB97M-V's vertical ionisation energy, as is any that lies above that, and the others keep Hartree–Fock's energies, which are often too deep. The rates depend strongly on those levels, so they're rougher than the peak. It's the total over all the ions that a collision gives, but leaves out excitation followed by autoionisation. Orbitals of like energies are listed together. Atoms beyond Ne have that basis uncontracted, and SBKJC core potentials, after Huo and Kim (Chem. Phys. Lett. 319, 576). Ionisation from those cores is left out.", "on_G₀W₀'s_levels": "The same sum, on ωB97X-D3(BJ)'s orbitals in that basis, with their binding energies from PySCF's G₀W₀ (density-fitted, by analytic continuation), and with no level moved. Each estimates a band of the photoelectron spectrum, without spin–orbit coupling, though beyond about 20 eV a real band often breaks up into satellites. Levels that DFT puts deeper than 40 eV only keep DFT's energies, and are marked so. A level's make-up is Löwdin's, in the free atoms' orbitals. Each spin has levels of its own, which only roughly stand for the ion's multiplets.", "dipole_and_polarisability": "ωB97M-V without its VV10 term, in PySCF, with all electrons in x2c-TZVPPall and diffuse functions. The polarisability is the electronic part alone, from the dipole in small static fields."}, "checks_against_measurements": ["On 1 measured peak cross section of a transition metal's compound, BEB on Hartree–Fock's levels is off by 0.30 Å² (2.0%), but that is too few to judge. BEB on G₀W₀'s levels is off by 9.7%.", "The rates, and the cross sections away from the peak, aren't checked.", "On 23 measured first photoelectron bands of transition metals' compounds (mostly closed shells), G₀W₀ is off by a mean of 0.25 eV (2.6%) and at most 0.7 eV, which passes the limit of 5% that was set beforehand. Their deeper levels aren't checked.", "On 16 measured polarisabilities (of hydrides, halides, three metallocenes and OsO4), ωB97M-V is off by a mean of 0.31 Å³ (3.6%), which passes the limit of 6% that was set beforehand, as do its trends. It had no case like this one, so this counts as unchecked."], "vertical_ionisation_energy_eV": {"ωB97M-V": 7.2, "PBE0-D3(BJ)": 7.31, "r²SCAN-D4": 7.26, "B2GP-PLYP-D3(BJ)": 7.19, "CCSD(T)": 7.2}, "Hartree–Fock_orbitals_[binding_eV,kinetic_eV,electrons]": [[7.5, 13.5, 1, "moved to the ionisation energy"], [12.8, 52.6, 2], [13.2, 55.6, 2], [13.2, 64.4, 2], [16.9, 78.6, 4], [17.5, 81.6, 2], [31.3, 80.3, 2], [39.8, 87.2, 2], [42.5, 41.5, 2], [43.8, 49.0, 2], [44.7, 54.4, 2], [70.1, 27.6, 2], [558.7, 794.6, 2], [714.4, 1013.4, 2]], "BEB_cross_section_Å²": {"8 eV": 0.19, "10 eV": 0.654, "12 eV": 1.03, "15 eV": 1.72, "20 eV": 3.0, "30 eV": 4.76, "50 eV": 6.21, "70 eV": 6.68, "100 eV": 6.69, "200 eV": 5.64, "500 eV": 3.51, "1000 eV": 2.19}, "its_peak": {"eV": 84, "Å²": 6.75}, "BEB_rate_coefficient_for_Maxwellian_electrons_m³_per_s": {"kT = 2 eV": {"value": 6.5e-16, "with_the_methods'_highest_and_lowest_ionisation_energies": [6e-16, 6.6e-16]}, "kT = 3 eV": {"value": 3.1e-15, "with_the_methods'_highest_and_lowest_ionisation_energies": [2.9e-15, 3.1e-15]}, "kT = 5 eV": {"value": 1.3e-14, "with_the_methods'_highest_and_lowest_ionisation_energies": [1.3e-14, 1.3e-14]}, "kT = 10 eV": {"value": 5.3e-14, "with_the_methods'_highest_and_lowest_ionisation_energies": [5.2e-14, 5.3e-14]}}, "on_G₀W₀'s_levels": {"G₀W₀_levels_[binding_eV,kinetic_eV,electrons,make-up]": [[7.3, 17.2, 1, "61% Zr 5s, 27% Zr 4d"], [11.6, 62.8, 4, "74% O 2p"], [11.8, 53.9, 2, "76% O 2p, 21% Zr 4d"], [14.6, 78.2, 4, "89% F 2p"], [15.0, 81.5, 2, "85% F 2p"], [26.1, 82.8, 2, "77% O 2s"], [34.3, 102.4, 2, "78% F 2s"], [38.1, 42.2, 3, "93% Zr 4p"], [38.8, 44.2, 3, "86% Zr 4p"], [61.4, 27.7, 2, "97% Zr 4s", "DFT's"], [522.2, 793.9, 2, "100% O 1s", "DFT's"], [672.8, 1012.9, 2, "100% F 1s", "DFT's"]], "BEB_cross_section_Å²": {"8 eV": 0.15, "10 eV": 0.558, "12 eV": 0.962, "15 eV": 1.93, "20 eV": 3.57, "30 eV": 5.58, "50 eV": 7.31, "70 eV": 7.84, "100 eV": 7.83, "200 eV": 6.55, "500 eV": 4.05, "1000 eV": 2.51}, "its_peak": {"eV": 83, "Å²": 7.91}, "BEB_rate_coefficient_for_Maxwellian_electrons_m³_per_s": {"kT = 2 eV": 6.2e-16, "kT = 3 eV": 3.2e-15, "kT = 5 eV": 1.5e-14, "kT = 10 eV": 6.2e-14}, "agreement": "Its first level, at 7.26 eV, is 1% above ωB97M-V's vertical ionisation energy. Its peak is 17% above that on Hartree–Fock's levels, and its rate at kT = 3 eV is 3% above theirs."}, "in_ωB97M-V": {"dipole_moment_D": 4.57, "mean_polarisability_Å³": 14.0}, "atoms_in_ωB97X-D3(BJ)_Å": "Zr 0.000 0.000 0.000; O 1.606 0.466 -0.418; F -1.223 0.646 -1.331", "run_times": ["ωB97X-D3(BJ) relaxations of a neutral species, with its vibrations, and its single points in four functionals and with spin–orbit coupling, and its ions at that structure, its Hartree–Fock orbitals and its dipole in small fields, in PySCF (3 atoms): 204 s on 4 vCPUs (AMD EPYC).", "ωB97X-D3(BJ) single points of a neutral and its cation, with the neutral's Hartree–Fock orbitals and G0W0 levels, in PySCF (3 atoms): 13 s on 4 vCPUs (Intel Xeon)."]}